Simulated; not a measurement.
{"formula": "AgAuIn2Se4", "space_group": "I-42m", "property": "band gap", "method": {"name": "HSE06, without phonons or spin–orbit coupling, but for the values that name the coupling", "program": "dft", "known_error": "In our tests on 80 compounds of Cu or Ag, HSE06 missed the measured gap by 0.35 eV on average, and was usually too narrow."}, "notes": ["The change that spin–orbit coupling makes to the gap is from HSE06 made self-consistent with it.", "The remaining notes are on the crystal's structure and ground state.", "r²SCAN+rVV10 puts Cu's and Ag's filled d levels too high, so such a compound's gap is typically 0.6 to 1.1 eV too narrow, and can close."], "caution": "Some of these results are doubtful; see the notes after them.", "values": {"band_gap_eV": 0.23, "gap_type": "direct", "valence_top_at": "Γ", "conduction_bottom_at": "Γ", "least_direct_gap_eV": 0.23, "band_gap_with_spin_orbit_eV": 0.2, "least_direct_gap_with_spin_orbit_eV": 0.2}, "structure": {"cell": {"a": 5.95, "c": 12.369}, "sites": [["Ag", "2a", 0, 0, 0], ["Au", "2b", 0, 0, 0.5], ["In", "4d", 0, 0.5, 0.25], ["Se", "8i", 0.2481, 0.2481, 0.3755]], "relaxed_in": "r²SCAN+rVV10", "starting_structure": "a calculated one from the Alexandria database"}, "ground_state": {"method": "r²SCAN+rVV10", "program": "dft", "energy_above_hull_meV_per_atom": 68, "band_gap_eV": 0.0, "band_gap_with_spin_orbit_eV": 0.0, "magnetic_order": "none"}, "notes_on_the_results": {"notes": ["In so narrow a gap the coupling may have inverted the bands, which this calculation doesn't check."]}, "run_times": {"this_property": ["HSE06 single point with band energies, 3 runs (8 atoms, 75 k-points, bands at 3 k-points): 46 to 51 s each on 16 vCPUs (AMD EPYC), summing to 2.5 min.", "HSE06 single point (8 atoms, 75 k-points): 39 s on 16 vCPUs (AMD EPYC).", "HSE06+SOC single point (8 atoms, 75 k-points): 3.0 min on 16 vCPUs (AMD EPYC).", "HSE06+SOC single point with band energies (8 atoms, 75 k-points, bands at 3 k-points): 4.4 min on 32 vCPUs (AMD EPYC).", "Together these used 4.0 vCPU-hours."]}}